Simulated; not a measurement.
{"formula": "Mg2Pd5ZnB2", "space_group": "P4/mbm", "property": "plasma frequency and Fermi velocity", "method": {"name": "r²SCAN", "program": "The DFT code and BoltzTraP2 26.3.1", "known_error": "In our tests on 28 metals, its plasma frequencies missed the measured ones by 13% in the median and were mostly too high, most of all in the magnets Fe and FeSn, at 1.7 and 2.6 times the measured."}, "notes": ["BoltzTraP2 interpolated the bands from 539 irreducible k-points. The sums over the Fermi surface are at 300 K, without spin–orbit coupling. The plasma frequency is Drude's, unscreened. All electrons are taken to have one mean free path λ, which isn't calculated. Correlations that make electrons heavier are left out."], "values": {"plasma_frequency_eV": 4.25, "rms_fermi_velocity_1e5_m_per_s": 4.66, "resistivity_times_mean_free_path_1e-16_ohm_m2": 14.9, "lowest_plasma_frequency_eV": 3.61, "highest_plasma_frequency_eV": 5.31, "resistivity_times_mean_free_path_along_best_axis_1e-16_ohm_m2": 10.0, "resistivity_times_mean_free_path_along_worst_axis_1e-16_ohm_m2": 19.6}, "structure": {"cell": {"a": 9.332, "c": 3.08}, "sites": [["Mg", "4g", 0.1751, 0.6751, 0], ["Pd", "2c", 0, 0.5, 0.5], ["Pd", "8j", 0.0727, 0.2157, 0.5], ["Zn", "2a", 0, 0, 0], ["B", "4g", 0.3738, 0.8738, 0]], "relaxed_in": "r²SCAN", "starting_structure": "a calculated one from the Alexandria database"}, "ground_state": {"method": "r²SCAN", "program": "dft", "energy_above_hull_meV_per_atom": 78, "magnetic_order": "none"}, "notes_on_the_results": {"notes": ["The plasma frequency is 3.61 eV in the ab plane and 5.31 along c, with a root mean square of 4.25. On their own k-mesh, these sums have 0.43 states per eV and atom at the Fermi level.", "The resistivity times λ is 19.6 × 10⁻¹⁶ Ω m² in the ab plane and 10.0 along c, with a harmonic mean of 14.9."]}, "run_times": {"this_property": ["r²SCAN single point with band energies, 7 runs (20 atoms, 162 k-points): from 14 s (bands at 45 k-points) to 58 s (bands at 320 k-points) on 16 vCPUs (Intel Xeon), summing to 4.3 min.", "BoltzTraP2, band interpolation and Boltzmann transport, 4 runs (20 atoms): from 4 s (9 bands, 45 irreducible k-points) to 9 s (10 bands, 220 irreducible k-points) on 4 vCPUs (AMD EPYC), summing to 28 s.", "Together these used 71 vCPU-minutes."]}}